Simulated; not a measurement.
{"guest": "Cu", "face": "NiSi(010)", "about": "Cu in place of Ni, from the face inwards. That bears on whether it gathers at the face of a growing film of NiSi, or is buried in it. The face was cut from the crystal with a = 5.16, b = 3.36, c = 5.60 Å, with Ni and Si outermost.", "method": "Plane-wave PAW DFT in VASP 6.6.1, with its usual datasets at 450 eV. rev-vdW-DF2 made the structures, from the proposals of the learned potential PET-MAD. RPBE, BEEF-vdW and r²SCAN+rVV10 are single points on those, with all lengths scaled to each one's own lattice. The face is an ideal one, in a small cell with no other defect, and energies are electronic unless they say otherwise. The slab is Ni28Si28, 10.0 Å thick with its lowest 16 atoms held, in a cell of 0.58 nm² by 23.6 Å. Its k-mesh is 3×3 for structures and 5×5 for energies, which are extrapolated from a Gaussian smearing of 0.2 eV, and have a dipole correction. The slab's runs have no spin, and each state was tested for a magnet from one start in rev-vdW-DF2. Against rev-vdW-DF2's, lengths are +1.0% in RPBE, +0.5% in BEEF-vdW, -0.8% in r²SCAN+rVV10. The guest is counted from solid Cu, and the atom that it replaces from ferromagnetic solid Ni, which needn't be in equilibrium with this compound.", "search": "One Ni atom was replaced in each of 4 of its planes. At each site, PET-MAD relaxed 32 starts up to 1.5 Å off the site, and DFT the lowest one or two that stayed within 2.4 Å of it and left the other atoms on theirs. Any structure in which whole planes of the film had slid was set aside, even if lower, since these values are for the unfaulted film. The guest may be lower between the atoms, on top of the face, or where a neighbour has filled the site, none of which is sought here, and nor is any barrier.", "known_errors": ["Our check against measurements, mostly quoted ones, had only lone atoms in pure metals, with no halogen and only two on a lattice site. It added the interstitials' zero-point energies. For the deepest H's energy against the enthalpy of solution in the bulk, in 14 cases (H), rev-vdW-DF2 was off by a mean 0.11 eV (24% of their mean size), and by 21% in the changes between them, which met our mark. The first figure is 42% in RPBE, 52% in BEEF-vdW and 23% in r²SCAN+rVV10. For the face's state against the deepest, beside the enthalpy of segregation, in 15 cases (C, S, Si and H), rev-vdW-DF2 was off by a mean 0.29 eV (23% of their mean size), and by 56% in the changes between them, which missed our mark. The first figure is 25% in RPBE, 25% in BEEF-vdW and 30% in r²SCAN+rVV10. Those on a lattice site were off by 0.70 eV (50%) and 0.75 eV (79%), against measurements that we had marked beforehand as weak.", "In random samples, the differences between a case's states and tops moved by a mean 0.01 eV (1% of their mean size) and at most 0.10 eV, in 174 cases, with two more k-points each way in rev-vdW-DF2. Lone atoms' formation energies then moved by a mean 0.01 eV (1% of their mean size) and at most 0.14 eV, in 171 cases. The Bader charges' grid wasn't tested.", "Our DFT code, a second code with its own datasets, differed on the energies between states and tops by a mean 0.02 eV (1% of their mean size) and at most 0.14 eV, in 122 cases, and in r²SCAN+rVV10 by a mean 0.02 eV (1% of their mean size) and at most 0.15 eV, in 122 cases. It didn't repeat the formation energies.", "On lattice sites, a larger slab moved those differences in rev-vdW-DF2 by a mean 0.11 eV (13% of their mean size) and at most 0.53 eV, in 18 cases, and the formation energies by a mean 0.09 eV (5% of their mean size) and at most 0.59 eV, in 20 cases.", "Between the atoms, a larger slab moved those differences in rev-vdW-DF2 by a mean 0.08 eV (4% of their mean size) and at most 0.37 eV, in 9 cases, and the formation energies by a mean 0.05 eV (4% of their mean size) and at most 0.20 eV, in 9 cases.", "With three times the starts, on the same potential, 1 of 119 states and 1 of 15 tops were new or over 0.05 eV lower."], "sites": [{"site_under_the_outermost_atoms_Å": 0.1, "the_guest_lies": "in the site", "formation_energy_eV": {"rev-vdW-DF2": 0.58, "RPBE": 0.59, "BEEF-vdW": 0.6, "r²SCAN+rVV10": 0.58, "range": "0.02 eV, 3% of their mean size", "signs": "agree"}, "energy_over_that_at_5.0_Å_eV": {"rev-vdW-DF2": -0.7, "RPBE": -0.67, "BEEF-vdW": -0.69, "r²SCAN+rVV10": -0.73, "range": "0.06 eV, 9% of their mean size", "signs": "agree"}, "in_rev-vdW-DF2": {"move_off_the_site_Å": 0.15, "height_over_the_clean_face's_outermost_atoms_Å": 0.06, "nearest_neighbours_Å": {"Si": [2.35, 2.4, 2.4, 2.48], "Ni": [2.62, 2.65, 2.71]}, "bader_charge_e": -0.09, "largest_move_of_a_film_atom_Å": 0.21, "it_and_its_neighbours_Å": "Cu 0.00 0.00 0.06; Si 1.63 -0.15 -1.63; Si -1.51 -0.76 -1.64; Si 0.10 2.40 0.07; Si 1.05 -2.25 0.09; Ni 2.19 1.43 -0.10; Ni -1.23 -2.35 -0.08; Ni -1.51 1.52 -1.59"}}, {"site_under_the_outermost_atoms_Å": 1.6, "the_guest_lies": "in the site", "formation_energy_eV": {"rev-vdW-DF2": 1.19, "RPBE": 1.19, "BEEF-vdW": 1.21, "r²SCAN+rVV10": 1.23, "range": "0.04 eV, 3% of their mean size", "signs": "agree"}, "energy_over_that_at_5.0_Å_eV": {"rev-vdW-DF2": -0.09, "RPBE": -0.07, "BEEF-vdW": -0.08, "r²SCAN+rVV10": -0.08, "range": "0.02 eV, of values near zero", "signs": "agree"}, "in_rev-vdW-DF2": {"move_off_the_site_Å": 0.06, "height_over_the_clean_face's_outermost_atoms_Å": -1.61, "nearest_neighbours_Å": {"Si": [2.34, 2.38, 2.39, 2.44, 2.45, 2.49], "Ni": [2.58, 2.63, 2.67, 2.7]}, "bader_charge_e": -0.28, "largest_move_of_a_film_atom_Å": 0.14, "it_and_its_neighbours_Å": "Cu 0.00 0.00 -1.61; Si -2.33 -0.22 -1.62; Si 0.29 -1.64 -3.31; Si 0.36 -1.65 0.09; Si 0.67 1.58 -3.34; Si 2.28 -0.88 -1.62; Si 0.68 1.66 0.12; Ni -1.60 1.32 -0.09; Ni 2.23 1.40 -1.63; Ni -1.25 -2.36 -1.62; Ni -1.61 1.34 -3.31"}}, {"site_under_the_outermost_atoms_Å": 3.3, "the_guest_lies": "in the site", "formation_energy_eV": {"rev-vdW-DF2": 1.26, "RPBE": 1.24, "BEEF-vdW": 1.27, "r²SCAN+rVV10": 1.28, "range": "0.04 eV, 3% of their mean size", "signs": "agree"}, "energy_over_that_at_5.0_Å_eV": {"rev-vdW-DF2": -0.02, "RPBE": -0.02, "BEEF-vdW": -0.02, "r²SCAN+rVV10": -0.03, "range": "0.01 eV, of values near zero", "signs": "too near zero to tell"}, "in_rev-vdW-DF2": {"move_off_the_site_Å": 0.05, "height_over_the_clean_face's_outermost_atoms_Å": -3.3, "nearest_neighbours_Å": {"Si": [2.33, 2.38, 2.42, 2.44, 2.45, 2.46], "Ni": [2.64, 2.67, 2.67, 2.68]}, "bader_charge_e": -0.25, "largest_move_of_a_film_atom_Å": 0.09, "it_and_its_neighbours_Å": "Cu 0.00 0.00 -3.30; Si 2.32 0.25 -3.29; Si -0.32 1.64 -4.99; Si -0.29 1.67 -1.57; Si -0.67 -1.60 -5.01; Si -0.68 -1.58 -1.56; Si -2.30 0.89 -3.29; Ni -2.24 -1.39 -3.32; Ni 1.22 2.37 -3.31; Ni 1.61 -1.34 -4.96; Ni 1.61 -1.35 -1.63"}}, {"site_under_the_outermost_atoms_Å": 5.0, "the_guest_lies": "in the site", "formation_energy_eV": {"rev-vdW-DF2": 1.28, "RPBE": 1.26, "BEEF-vdW": 1.29, "r²SCAN+rVV10": 1.31, "range": "0.05 eV, 4% of their mean size", "signs": "agree"}, "in_rev-vdW-DF2": {"move_off_the_site_Å": 0.04, "height_over_the_clean_face's_outermost_atoms_Å": -4.97, "nearest_neighbours_Å": {"Si": [2.33, 2.4, 2.4, 2.44, 2.44, 2.44], "Ni": [2.64, 2.66, 2.66, 2.66]}, "bader_charge_e": -0.25, "largest_move_of_a_film_atom_Å": 0.08, "it_and_its_neighbours_Å": "Cu 0.00 0.00 -4.97; Si -2.32 -0.26 -4.96; Si 0.31 -1.65 -3.25; Si 0.31 -1.65 -6.69; Si 0.67 1.58 -6.70; Si 2.28 -0.88 -4.96; Si 0.68 1.59 -3.24; Ni 2.24 1.40 -4.97; Ni -1.60 1.34 -3.32; Ni -1.61 1.34 -6.61; Ni -1.22 -2.36 -4.97"}}], "run_times": ["rev-vdW-DF2 single points on a crystal at several volumes in VASP, 3 runs (1 to 8 atoms): 356 to 1,259 s each on 16 vCPUs (AMD EPYC).", "RPBE single points on a crystal at several volumes in VASP, 3 runs (1 to 8 atoms): 24 to 200 s each on 16 vCPUs (AMD EPYC).", "BEEF-vdW single points on a crystal at several volumes in VASP, 3 runs (1 to 8 atoms): 333 to 592 s each on 16 vCPUs (AMD EPYC).", "r²SCAN+rVV10 single points on a crystal at several volumes in VASP, 3 runs (1 to 8 atoms): 81 to 719 s each on 16 vCPUs (AMD EPYC).", "a search with the learned potential PET-MAD, 5 runs (56 atoms): 34 to 54 s each on 16 vCPUs (AMD EPYC, Intel Xeon).", "rev-vdW-DF2 relaxation of a slab in VASP, with the learned potential PET-MAD choosing the steps, 7 runs (56 atoms): 355 to 668 s each on 16 vCPUs (AMD EPYC, Intel Xeon).", "rev-vdW-DF2 single point on a slab in VASP, with Bader's charges by critic2, 5 runs (56 atoms): 396 to 543 s each on 16 vCPUs (AMD EPYC).", "RPBE, BEEF-vdW and r²SCAN+rVV10 single points on a slab in VASP, 5 runs (56 atoms): 1,675 to 2,777 s each on 16 vCPUs (AMD EPYC, Intel Xeon).", "rev-vdW-DF2 test for spin in VASP, 5 runs (56 atoms): 1,442 to 4,745 s each on 16 vCPUs (AMD EPYC, Intel Xeon)."]}